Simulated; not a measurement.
{"formula": "Bi3In5S12", "space_group": "C2/m", "property": "electric field gradients and quadrupole couplings", "method": {"name": "r²SCAN", "program": "dft", "known_error": "In our tests on 74 crystals, 83 quadrupole couplings of various elements lay typically 10% from the measured ones, and within 25% four times in five, though small ones can be far off."}, "notes": ["The gradients are for atoms at rest. Vzz is the tensor's principal value of largest size. A coupling is the size of eQVzz/h, for the isotope's tabulated quadrupole moment Q (Stone, IAEA, INDC(NDS)-0833, 2021, and for Bi arXiv:2503.19488). A site's number counts its element's sites in the structure's order. The gradients are calculated with harder PAW data than usual, which can change the gradients at elements other than Bi by about a tenth.", "Spin–orbit coupling is left out, which can move the gradients at and beside Bi and In. In our tests it moved some heavy elements' by next to nothing, and Bi's in Bi₂Se₃ by over half.", "The remaining notes are on the crystal's structure and ground state.", "With spin–orbit coupling a gap in r²SCAN is usually too narrow, so it needn't be nearer the real one than the gap without."], "caution": "Some of these results are doubtful; see the notes after them.", "values": {"sites": {"Bi1": {"Vzz_1e21_V_per_m2": -19.7, "asymmetry": 0.92, "Vzz_axis": "at 48° to its shortest bond (to S)", "isotope": "209Bi", "quadrupole_coupling_size_MHz": 201, "highest_NQR_line_MHz": 31.1}, "Bi2": {"Vzz_1e21_V_per_m2": 28.3, "asymmetry": 0.51, "Vzz_axis": "at 76° to its shortest bond (to S)", "isotope": "209Bi", "quadrupole_coupling_size_MHz": 289, "highest_NQR_line_MHz": 47.1}, "Bi3": {"Vzz_1e21_V_per_m2": -23.4, "asymmetry": 0.08, "Vzz_axis": "towards a neighbouring S", "isotope": "209Bi", "quadrupole_coupling_size_MHz": 239, "highest_NQR_line_MHz": 39.7}, "In1": {"Vzz_1e21_V_per_m2": -16.7, "asymmetry": 0.06, "isotope": "115In", "quadrupole_coupling_size_MHz": 311, "highest_NQR_line_MHz": 51.8}, "In2": {"Vzz_1e21_V_per_m2": 3.64, "asymmetry": 0.21, "isotope": "115In", "quadrupole_coupling_size_MHz": 67.9, "highest_NQR_line_MHz": 11.3}, "In3": {"Vzz_1e21_V_per_m2": -9.22, "asymmetry": 0.5, "isotope": "115In", "quadrupole_coupling_size_MHz": 172, "highest_NQR_line_MHz": 28.1}, "In4": {"Vzz_1e21_V_per_m2": -9.29, "asymmetry": 0.22, "isotope": "115In", "quadrupole_coupling_size_MHz": 173, "highest_NQR_line_MHz": 28.8}, "In5": {"Vzz_1e21_V_per_m2": 6.19, "asymmetry": 0.26, "isotope": "115In", "quadrupole_coupling_size_MHz": 116, "highest_NQR_line_MHz": 19.2}, "In6": {"Vzz_1e21_V_per_m2": 2.4, "asymmetry": 0.46, "isotope": "115In", "quadrupole_coupling_size_MHz": 44.7, "highest_NQR_line_MHz": 7.33}, "S1": {"Vzz_1e21_V_per_m2": 4.16, "asymmetry": 0.79, "isotope": "33S", "quadrupole_coupling_size_MHz": 6.98, "highest_NQR_line_MHz": 3.84}, "S2": {"Vzz_1e21_V_per_m2": -3.77, "asymmetry": 0.88, "isotope": "33S", "quadrupole_coupling_size_MHz": 6.33, "highest_NQR_line_MHz": 3.56}, "S3": {"Vzz_1e21_V_per_m2": -4.58, "asymmetry": 0.07, "isotope": "33S", "quadrupole_coupling_size_MHz": 7.69, "highest_NQR_line_MHz": 3.85}, "S4": {"Vzz_1e21_V_per_m2": -2.53, "asymmetry": 0.7, "isotope": "33S", "quadrupole_coupling_size_MHz": 4.25, "highest_NQR_line_MHz": 2.29}, "S5": {"Vzz_1e21_V_per_m2": -8.17, "asymmetry": 0.09, "isotope": "33S", "quadrupole_coupling_size_MHz": 13.7, "highest_NQR_line_MHz": 6.86}, "S6": {"Vzz_1e21_V_per_m2": -3.72, "asymmetry": 0.45, "isotope": "33S", "quadrupole_coupling_size_MHz": 6.24, "highest_NQR_line_MHz": 3.22}, "S7": {"Vzz_1e21_V_per_m2": 2.98, "asymmetry": 0.45, "isotope": "33S", "quadrupole_coupling_size_MHz": 5.0, "highest_NQR_line_MHz": 2.59}, "S8": {"Vzz_1e21_V_per_m2": -8.9, "asymmetry": 0.22, "isotope": "33S", "quadrupole_coupling_size_MHz": 14.9, "highest_NQR_line_MHz": 7.53}, "S9": {"Vzz_1e21_V_per_m2": 4.53, "asymmetry": 0.76, "isotope": "33S", "quadrupole_coupling_size_MHz": 7.6, "highest_NQR_line_MHz": 4.15}, "S10": {"Vzz_1e21_V_per_m2": -3.29, "asymmetry": 0.57, "isotope": "33S", "quadrupole_coupling_size_MHz": 5.53, "highest_NQR_line_MHz": 2.91}, "S11": {"Vzz_1e21_V_per_m2": 5.68, "asymmetry": 0.84, "isotope": "33S", "quadrupole_coupling_size_MHz": 9.53, "highest_NQR_line_MHz": 5.29}, "S12": {"Vzz_1e21_V_per_m2": -3.9, "asymmetry": 0.32, "isotope": "33S", "quadrupole_coupling_size_MHz": 6.54, "highest_NQR_line_MHz": 3.33}}}, "structure": {"cell": {"a": 33.419, "b": 3.892, "c": 14.47, "beta": 90.38}, "sites": [["Bi", "4i", 0.1345, 0, 0.4852], ["Bi", "4i", 0.3228, 0, 0.7699], ["Bi", "4i", 0.447, 0, 0.2904], ["In", "2a", 0, 0, 0], ["In", "2c", 0, 0, 0.5], ["In", "4i", 0.0698, 0, 0.2199], ["In", "4i", 0.2179, 0, 0.916], ["In", "4i", 0.3265, 0, 0.28], ["In", "4i", 0.4021, 0, 0.0059], ["S", "4i", 0.0057, 0, 0.3187], ["S", "4i", 0.0621, 0, 0.9015], ["S", "4i", 0.1144, 0, 0.6816], ["S", "4i", 0.1251, 0, 0.1029], ["S", "4i", 0.1931, 0, 0.3481], ["S", "4i", 0.2216, 0, 0.7372], ["S", "4i", 0.2277, 0, 0.0902], ["S", "4i", 0.3184, 0, 0.4591], ["S", "4i", 0.3376, 0, 0.1015], ["S", "4i", 0.397, 0, 0.6897], ["S", "4i", 0.4473, 0, 0.473], ["S", "4i", 0.4661, 0, 0.8946]], "relaxed_in": "r²SCAN", "starting_structure": "a calculated one from the Materials Project"}, "ground_state": {"method": "r²SCAN", "program": "dft", "energy_above_hull_meV_per_atom": 10, "magnetic_order": "none"}, "notes_on_the_results": {"notes": ["By Löwdin's projections, Bi1's p orbital along the axis of Vzz holds 0.77 electrons, and the two across it 0.71 each on average; Bi2's p orbital along the axis of Vzz holds 0.66 electrons, and the two across it 0.74 each on average; Bi3's p orbital along the axis of Vzz holds 0.75 electrons, and the two across it 0.70 each on average. These counts move charge from anions to cations, so they compare only between sites with like neighbours, and to about 0.03 electron. So small an imbalance says little about the gradient.", "Where the asymmetry is near 1, Vzz's sign and axis say little.", "The remaining notes are on the crystal's structure and ground state.", "The ground state's band edges weren't searched for again with spin–orbit coupling, so its gap with that may be too wide.", "Spin–orbit coupling narrows the gap in r²SCAN little, if at all. In our tests on such compounds of Pb, Bi or Po, that gap was typically 20 to 30% narrower than HSE06's, which may itself be too wide."]}, "run_times": {"this_property": ["r²SCAN single point with electric field gradients (40 atoms, 45 k-points, 800 eV cutoff): 71 s on 16 vCPUs (AMD EPYC).", "r²SCAN single point (40 atoms, 45 k-points): 19 s on 16 vCPUs (AMD EPYC).", "Together these used 24 vCPU-minutes."]}}